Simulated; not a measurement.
{"formula": "Ba2AgAu4Si3", "space_group": "P-4m2", "property": "electric field gradients and quadrupole couplings", "method": {"name": "r²SCAN", "program": "dft", "known_error": "These runs use's own PAW data, which differ from the ground state's."}, "notes": ["The gradients are for atoms at rest. Vzz is the tensor's principal value of largest size. A coupling is the size of eQVzz/h, for the isotope's tabulated quadrupole moment Q (Stone, IAEA, INDC(NDS)-0833, 2021). A site's number counts its element's sites in the structure's order.", "Spin–orbit coupling is left out, which can move the gradients at and beside Au. In our tests it moved some heavy elements' by next to nothing, and Bi's in Bi₂Se₃ by over half."], "caution": "Some of these results are doubtful; see the notes after them.", "values": {"sites": {"Ba": {"Vzz_1e21_V_per_m2": -3.05, "asymmetry": 0.09, "isotope": "137Ba", "quadrupole_coupling_size_MHz": 17.4, "highest_NQR_line_MHz": 8.73}, "Ag": {"Vzz_1e21_V_per_m2": 8.54, "asymmetry": 0.0}, "Au1": {"Vzz_1e21_V_per_m2": 3.79, "asymmetry": 0.0, "Vzz_axis": "along c", "isotope": "197Au", "quadrupole_coupling_size_MHz": 50.1, "highest_NQR_line_MHz": 25.1}, "Au2": {"Vzz_1e21_V_per_m2": 0.42, "asymmetry": 0.0, "Vzz_axis": "along c", "isotope": "197Au", "quadrupole_coupling_size_MHz": 5.51, "highest_NQR_line_MHz": 2.75}, "Au3": {"Vzz_1e21_V_per_m2": 23.4, "asymmetry": 0.06, "Vzz_axis": "at right angles to c", "isotope": "197Au", "quadrupole_coupling_size_MHz": 310, "highest_NQR_line_MHz": 155}, "Si1": {"Vzz_1e21_V_per_m2": -1.42, "asymmetry": 0.0}, "Si2": {"Vzz_1e21_V_per_m2": 0.32, "asymmetry": 0.65}}}, "structure": {"cell": {"a": 4.6, "c": 10.38}, "sites": [["Ba", "2g", 0, 0.5, 0.2488], ["Ag", "1a", 0, 0, 0], ["Au", "1c", 0.5, 0.5, 0.5], ["Au", "1d", 0, 0, 0.5], ["Au", "2g", 0, 0.5, 0.8626], ["Si", "1b", 0.5, 0.5, 0], ["Si", "2g", 0, 0.5, 0.6206]], "relaxed_in": "r²SCAN", "starting_structure": "a calculated one from the Alexandria database"}, "ground_state": {"method": "r²SCAN", "program": "dft", "energy_above_hull_meV_per_atom": 67, "magnetic_order": "none"}, "notes_on_the_results": {"notes": ["By Löwdin's projections in the DFT code, Au1's d orbitals hold 9.58 electrons, and dxy + dx²−y² − (dxz + dyz)/2 − dz² is −0.01, with z along the axis of Vzz; Au2's d orbitals hold 9.58 electrons, and dxy + dx²−y² − (dxz + dyz)/2 − dz² is 0.00, with z along the axis of Vzz; Au3's d orbitals hold 9.60 electrons, and dxy + dx²−y² − (dxz + dyz)/2 − dz² is −0.06, with z along the axis of Vzz. These counts move charge from anions to cations, so they compare only between sites with like neighbours, and to about 0.03 electron. A positive imbalance makes Vzz more positive, but uneven p orbitals, which aren't counted, often outweigh it.", "The gradient at Au1, Au2 and Au3 is less sure than the known error says. Those of linear gold(I) were 11 to 38% too small, and those of square-planar gold(III) up to 1.9 mm/s off, most of all where the measured one is near zero.", "At Ba, Ag, Si1 and Si2, a coarser mesh of k-points may change the gradient by up to a quarter, or by 0.04 × 10²¹ V/m² where it is small."]}, "run_times": {"this_property": ["r²SCAN single point with electric field gradients (10 atoms, 1,800 k-points): 2.0 min on 4 vCPUs (Intel Xeon).", "r²SCAN single point with electric field gradients on a coarser k-mesh as a check (10 atoms, 864 k-points): 57 s on 4 vCPUs (Intel Xeon).", "r²SCAN single point (10 atoms, 384 k-points): 32 s on 4 vCPUs (AMD EPYC).", "Together these used 14 vCPU-minutes."]}}